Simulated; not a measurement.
{"formula": "Mg3MnO4", "space_group": "Cmmm", "property": "refractive index and optical absorption", "method": {"name": "r²SCAN+U by independent particles, moved to HSE06's gap, without excitons, local fields, phonons or spin–orbit coupling", "program": "dft", "known_error": "We have no test on magnets, and in our tests on 54 other crystals with direct gaps over 1.2 eV, it missed the refractive index measured below the gap by 3% on average."}, "notes": ["In a magnet one shift for all transitions is crude, and those within an ion's own shell, which colour many such crystals, are missing.", "The onsets share the error of HSE06's gap. In our tests on eight chalcogenides of divalent manganese, HSE06 missed the measured gap by 0.3 eV on average, and was about 1 eV too narrow in the one oxide.", "The remaining notes are on the crystal's structure and ground state.", "In our tests on oxides of divalent Mn or Ni, the gap in r²SCAN with a U was mostly too narrow, by up to 1.8 eV.", "r²SCAN+U can choose the wrong magnetic order, or give one to a crystal that really has none."], "structure": {"cell": {"a": 6.057, "b": 8.551, "c": 3.013}, "sites": [["Mg", "2a", 0, 0, 0], ["Mg", "4f", 0.25, 0.25, 0.5], ["Mn", "2b", 0.5, 0, 0], ["O", "4h", 0.239, 0, 0.5], ["O", "4i", 0, 0.2453, 0]], "relaxed_in": "r²SCAN+U (U = 1.7 eV on Mn)", "starting_structure": "a calculated one from the Alexandria database"}, "values": {"refractive_index_at_long_wavelengths": 1.79, "electronic_permittivity": 3.21, "refractive_index_at_589_nm": 1.82, "refractive_index_at_589_nm_by_polarisation": {"along a": 1.82, "along b": 1.81, "along c": 1.81}, "birefringence_at_long_wavelengths": 0.004, "birefringence_at_589_nm": 0.005, "abbe_number": 47, "onset_of_direct_absorption_at_1_per_μm_eV": 5.02, "onset_above_band_gap_eV": 1.14, "onset_of_direct_absorption_at_10_per_μm_eV": 5.4, "direct_absorption_at_589_nm_per_μm": 0, "efficiency_of_an_ideal_solar_cell_0.5_μm_thick_by_direct_absorption_percent": 0.0}, "ground_state": {"method": "r²SCAN+U", "program": "dft", "energy_above_hull_meV_per_atom": 21, "magnetic_order": "antiferromagnetic"}, "notes_on_the_results": {"notes": ["Every transition is moved up by 0.81 eV, which makes the least direct gap 3.88 eV, as in HSE06. That is also its band gap.", "The transition across r²SCAN+U's least direct gap is forbidden or nearly so: its Kane energy 2|p|²/m is under 0.01 eV. The first transition at that point whose mean Kane energy is 1 eV or more lies 2.09 eV higher.", "Direct absorption that is under 1 per μm, but can still matter in a thick piece, begins at the least direct gap of 3.88 eV.", "Some polarisation reaches 1 per μm at 4.89 eV, and at 5.20 eV all of them do, a spread of 0.31 eV. By axis, it is first reached at 4.89 eV along a, 5.05 eV along b and 5.20 eV along c.", "Up to 11 eV, the mean ε₂, smoothed by 0.1 eV, has peaks of 0.47 at 5.5 eV, 3.3 at 8.4 eV and 3.1 at 10.3 eV."]}, "run_times": {"this_property": ["HSE06 single point with band energies (16 atoms, 45 k-points, bands at 5 k-points, spin-polarised): 14 s on 16 vCPUs (AMD EPYC).", "r²SCAN+U single point with independent-particle optics (16 atoms, 216 k-points, 118 bands, k·p interpolation between the k-points, spin-polarised): 45 s on 16 vCPUs (Intel Xeon).", "r²SCAN+U single point with independent-particle optics (16 atoms, 216 k-points, 1 k-point for the optics, 33 empty bands, spin-polarised): 41 s on 16 vCPUs (Intel Xeon).", "Together these used 27 vCPU-minutes."]}}